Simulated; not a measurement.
{"material": "amorphous Si₇₅Al₂₅ oxide", "nominal_atomic_percent": {"Al": 8.7, "O": 65.22, "Si": 26.09}, "how_its_cells_were_made": "The learned potential PET-MAD-S 1.6 cooled 6 melts of about 100 atoms (starting temperature 4000 to 4500 K) at 89 to 99 K/ps, with its pressure corrected to DFT's, to 45% of their starting temperature, and then to 300 K in a few ps. VASP, in r²SCAN+rVV10 without spin, then relaxed each glass's atoms and volume at 0 K. Springs kept the hot anions from pairing. So fast a quench leaves more disorder than a real glass has, and the composition may really crystallise or unmix.", "cell": "Number 6 of 6. One cell's values scatter about the glass's.", "atoms_in_the_cell": {"Al": 8, "O": 64, "Si": 26}, "structure": {"method": "A learned potential's quench, last relaxed in r²SCAN+rVV10 by our DFT code.", "cubic_cell_side_angstrom": 11.352, "positions_angstrom": {"Al": [[9.43, 10.97, 11.04], [7.4, 7.51, 7.22], [3.16, 6.02, 6.83], [1.96, 3.72, 6.44], [9.86, 6.97, 0.77], [3.03, 7.28, 9.71], [10.39, 3.02, 2.24], [2.67, 0.92, 7.44]], "O": [[6.92, 6.01, 7.93], [2.61, 8.91, 10.13], [3.7, 11.31, 10.6], [9.56, 7.4, 10.49], [1.31, 2.13, 7.0], [10.47, 8.82, 6.03], [5.59, 0.91, 0.76], [6.9, 7.85, 10.25], [8.59, 3.58, 9.93], [8.84, 8.14, 8.14], [10.0, 1.68, 3.17], [4.13, 10.02, 8.3], [11.06, 11.15, 10.31], [6.35, 6.21, 0.88], [7.04, 1.43, 2.84], [2.36, 8.31, 1.68], [1.91, 11.12, 8.72], [9.41, 10.24, 1.29], [10.9, 10.92, 4.53], [8.34, 0.27, 4.73], [11.26, 7.47, 1.54], [7.33, 3.02, 0.78], [5.49, 6.74, 5.02], [3.8, 2.08, 8.08], [5.09, 3.09, 2.14], [3.3, 0.31, 5.97], [11.07, 6.83, 7.58], [8.76, 4.2, 7.45], [6.16, 8.62, 7.57], [4.22, 8.94, 5.86], [1.54, 6.42, 9.63], [8.97, 5.55, 1.28], [3.73, 4.26, 6.72], [3.59, 1.67, 3.78], [3.85, 10.49, 1.78], [8.28, 7.88, 1.64], [10.28, 1.82, 5.74], [1.64, 6.22, 3.1], [4.47, 6.64, 10.39], [0.0, 4.25, 2.8], [4.29, 8.34, 3.34], [6.12, 3.53, 7.82], [5.0, 8.44, 0.78], [3.67, 7.37, 7.93], [10.84, 4.79, 9.12], [11.09, 0.11, 7.55], [7.32, 5.92, 3.32], [5.61, 0.0, 4.52], [9.45, 8.94, 3.64], [1.55, 4.14, 4.88], [10.41, 2.44, 8.34], [6.99, 4.7, 5.61], [0.7, 8.6, 3.81], [8.55, 1.07, 10.89], [11.31, 9.17, 8.55], [8.57, 9.87, 10.01], [7.95, 7.18, 5.62], [5.12, 2.21, 5.8], [2.61, 3.86, 2.53], [1.61, 5.17, 7.43], [10.02, 2.93, 0.62], [3.0, 6.76, 5.31], [3.11, 1.61, 1.23], [7.24, 10.09, 2.87]], "Si": [[4.2, 7.7, 4.8], [6.98, 6.15, 4.86], [3.58, 2.6, 2.44], [4.06, 0.38, 0.76], [4.6, 8.75, 7.4], [8.42, 8.33, 9.86], [5.69, 7.28, 11.2], [4.76, 2.99, 7.16], [1.13, 7.65, 2.54], [8.63, 2.61, 11.24], [9.62, 3.79, 8.74], [9.86, 0.82, 4.5], [7.04, 0.1, 3.75], [10.75, 9.3, 4.5], [0.55, 5.83, 8.54], [6.28, 2.12, 1.6], [7.65, 6.29, 1.81], [1.44, 4.64, 3.36], [11.04, 1.65, 7.12], [3.87, 8.87, 1.87], [4.4, 0.98, 5.0], [3.14, 10.27, 9.55], [10.42, 8.28, 7.53], [7.2, 4.61, 7.23], [8.6, 9.37, 2.34], [0.22, 10.71, 8.9]]}}, "density": {"method": "The volume that VASP's r²SCAN+rVV10 gave after the learned potential's quench.", "known_error": "It was 4% from the measured density (root mean square) in 45 oxide glasses and dense films.", "g_per_cm3": 2.24}, "thermal_conductivity": {"method": "Calculated by the harmonic theory of Allen and Feldman, in r²SCAN+rVV10 without spin, by our plane-wave PAW DFT code. That relaxed the cell's atoms again at its volume, to 0.003 eV/Å, and found its force constants by perturbation theory, at 500 eV and Γ. They were interpolated to 4×4×4 wavevectors, with the long-ranged forces of the Born charges. A mode's diffusivity sums its couplings to the others by the heat flux, and we gave that sum's delta function a Gaussian's standard deviation of 1.5 meV, which is four spacings of the lower half of the modes. The modes have Bose–Einstein statistics, and the structure is frozen at every temperature. Anharmonicity, the long free paths of sound waves, any electrons' heat and a film's interfaces are left out.", "known_error": "It usually reads low, and it failed its check on films. For about 55 bulk oxide glasses at room temperature, it gave a median 0.8 of the measured value, and 0.65 to 1.1 for eight in ten. About a quarter of those were measured as diffusivities, which we multiplied by our own heat capacities. For 19 oxide and nitride films the median was 0.8 too, but that range was 0.5 to 1.6, and it predicted the changes between one laboratory's films no better than assuming none. In–Zn and In–Ga–Zn oxides read 0.45 to 0.75, and no oxide of Hf or Zr could be checked. Other temperatures are nearly unchecked, and the cold values can be much lower still, as Si₃N₄'s was at 100 K.", "at_300_k_w_per_m_k": 0.896, "along_x_y_and_z_at_300_k_w_per_m_k": [0.933, 0.798, 0.957], "by_temperature_w_per_m_k": {"100 K": 0.453, "150 K": 0.622, "200 K": 0.741, "250 K": 0.829, "300 K": 0.896, "400 K": 0.99, "500 K": 1.05, "600 K": 1.09}}, "dielectric_response": {"method": "Perturbation theory in r²SCAN+rVV10 by our DFT code, on a shifted 2×2×2 mesh, with the ions' part from the harmonic modes at Γ. One soft mode can dominate that part in a cell.", "known_error": "These weren't themselves checked against measurements. In 356 oxide cells both constants were a median 2% above those of a method in VASP, whose static constant erred by about 25% against measured oxides. That one was 1.6 to 1.8 times too high for five of nine films with much La or Zr, and only 0.4 to 0.6 of the four highest measured constants, those of Nb₂O₅, SrTa₂O₆, LaLuO₃ and a bismuth borate.", "electronic_dielectric_constant": 2.18, "static_dielectric_constant": 4.14, "mean_born_charges_e": {"Al": 2.59, "O": -1.62, "Si": 3.18}}, "run_times": ["r²SCAN+rVV10 relaxation, perturbation theory with a field and Allen–Feldman sums in our DFT code (98 atoms): 398 s on 16 vCPUs (AMD EPYC)."]}